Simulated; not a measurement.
{"formula": "SnGe5Te7", "space_group": "Cmc2_1", "property": "band gap", "method": {"name": "HSE06, without phonons or spin–orbit coupling", "program": "dft", "known_error": "In our tests HSE06 closed several narrow gaps, of up to 0.3 eV, and an optical one of 0.75 eV. A zero can also be false where the real crystal has a lower symmetry."}, "notes": ["The calculation keeps the crystal's symmetry, so it could miss a gap that needs orbitals or charges to order, or atoms to pair."], "structure": {"cell": {"a": 4.103, "b": 13.884, "c": 25.43}, "sites": [["Sn", "4a", 0, 0.1641, 0], ["Ge", "4a", 0, 0.0001, 0.2676], ["Ge", "4a", 0, 0.2633, 0.3521], ["Ge", "4a", 0, 0.283, 0.6991], ["Ge", "4a", 0, 0.427, 0.1332], ["Ge", "4a", 0, 0.4517, 0.9185], ["Te", "4a", 0, 0.0885, 0.1691], ["Te", "4a", 0, 0.101, 0.8862], ["Te", "4a", 0, 0.1739, 0.4505], ["Te", "4a", 0, 0.1959, 0.6012], ["Te", "4a", 0, 0.3681, 0.8119], ["Te", "4a", 0, 0.3621, 0.2416], ["Te", "4a", 0, 0.4791, 0.5255]], "relaxed_in": "r²SCAN+rVV10", "starting_structure": "a calculated one from the Alexandria database"}, "values": {"band_gap_eV": 0.0, "band_gap_with_spin_orbit_eV": null}, "ground_state": {"method": "r²SCAN+rVV10", "program": "dft", "energy_above_hull_meV_per_atom": 53, "band_gap_eV": 0.0, "band_gap_with_spin_orbit_eV": 0.0, "magnetic_order": "none"}, "notes_on_the_results": {"notes": ["HSE06 with spin–orbit coupling wasn't run, since so plain a metal would have no gap with it either."]}, "run_times": {"this_property": ["HSE06 single point with band energies (26 atoms, 20 k-points, bands at 11 k-points): 2.3 min on 32 vCPUs (Intel Xeon)."]}}